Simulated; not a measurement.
{"formula": "Ca2PtGe3", "space_group": "Fmmm", "property": "Bader charges", "method": {"name": "r²SCAN, with Bader's analysis of the density", "program": "our DFT code", "known_error": "In our tests on over 100 crystals, our DFT code's and VASP's mean charges of an element differed by 0.01 e in the median, and by about 0.3 e at most, in perchlorates, where our DFT code's match a calculation with all the electrons."}, "notes": ["Sites are numbered by element in the order of the structure's list, and are given only where an element's atoms differ by 0.05 e or more.", "A Bader charge is not an oxidation state: in a salt it's usually smaller, and in an alloy it also counts how the atoms share the space.", "Our own script averages the atoms' charges, and gives any maximum of the density on a bond between two like atoms of a non-metal or metalloid to those atoms.", "Electrons between the atoms, as in an electride, count as an atom's unless the density has a maximum there.", "The values leave out spin–orbit coupling."], "values": {"mean_charges_e": {"Ca": 1.44, "Pt": -1.36, "Ge": -0.51}, "charges_of_unlike_sites_e": {"Ge1": -0.47, "Ge2": -0.53}, "mean_basin_volumes_Å3": {"Ca": 14.2, "Pt": 29.8, "Ge": 24.7}}, "structure": {"cell": {"a": 8.436, "b": 8.592, "c": 14.608}, "sites": [["Ca", "8f", 0.25, 0.25, 0.25], ["Ca", "8h", 0, 0.2426, 0], ["Pt", "8i", 0, 0, 0.167], ["Ge", "8i", 0, 0, 0.3323], ["Ge", "16n", 0.249, 0, 0.084]], "relaxed_in": "r²SCAN", "starting_structure": "a calculated one from the Alexandria database"}, "ground_state": {"method": "r²SCAN", "program": "our DFT code", "energy_above_hull_meV_per_atom": 11, "magnetic_order": "none"}, "notes_on_the_results": {"notes": ["The remaining notes are on the crystal's structure and ground state.", "The crystal lies 11 meV per atom above another structure of this formula, one from OQMD in space group P6/mmm."]}, "run_times": {"this_property": ["Our DFT code, r²SCAN single point with Bader charges (12 atoms, 360 k-points): 23 s on 16 vCPUs (Intel Xeon)."]}}